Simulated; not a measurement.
{"formula": "C22H36MnN6O12", "space_group": "P-1", "property": "orbital make-up of the electronic states", "method": {"name": "r²SCAN+rVV10, with Löwdin's projections of the states", "program": "our DFT code", "known_error": "In our tests on 61 crystals, our DFT code and VASP agreed within 0.05 eV on a centre and 1 point on a share nine times in ten, but another choice of orbitals often changes a share by 10 to 60% of itself, and typically moves a centre by 0.1 eV, or by 0.3 for an early metal's d and 0.7 for a metal's p."}, "notes": ["Our DFT code projects the states on free atoms' orbitals, made orthogonal by Löwdin's method, and our own script averages over energy, so counts and shares are approximate.", "A shell's centre is the mean energy of the middle 80% of its filled states, over all its element's atoms, and its marks are the means around their 10% and 90% points. Its count includes its share of the bonds, so a formally empty shell has one too.", "Energies are from the valence-band top, and states are counted down to −12 eV. A shell may have gaps between its marks, so its centre is a mean and needn't be a level. Weight in a distant band can pull a mark far out, and the centre too.", "The shares of the highest filled and the lowest empty state are means over any states that are degenerate with them. Those within 0.3 eV can differ, since a flatter band nearby can outweigh that state.", "The rest of the states lies in shells that aren't named, such as most elements' outer s, or in no orbital, as between the atoms. Most metals' empty p shells aren't projected on, so their neighbours' counts and shares take in part of that weight.", "The remaining notes are on the crystal's structure and ground state.", "Without a U, the gap in r²SCAN+rVV10 of a compound with moments on an open d shell can be several times too narrow.", "r²SCAN+rVV10 can choose the wrong magnetic order, or give one to a crystal that really has none."], "caution": "Some of these results are doubtful; see the notes after them.", "values": {"filled_shells": {"N 2p": {"electrons_per_atom": 3.3, "centre_eV": -6.21, "lower_mark_eV": -10.6, "upper_mark_eV": -2.3}, "H 1s": {"electrons_per_atom": 0.6, "centre_eV": -6.75, "lower_mark_eV": -10.9, "upper_mark_eV": -3.7}, "Mn 3d": {"electrons_per_atom": 5.2, "centre_eV": -1.93, "lower_mark_eV": -4.9, "upper_mark_eV": -0.2}, "C 2p": {"electrons_per_atom": 2.5, "centre_eV": -6.51, "lower_mark_eV": -10.0, "upper_mark_eV": -3.4}, "O 2p": {"electrons_per_atom": 4.7, "centre_eV": -5.12, "lower_mark_eV": -9.3, "upper_mark_eV": -2.5}}, "shares_within_0.3_eV_of_the_valence_band_top_percent": {"Mn 3d": 65, "N 2p": 13, "O 2p": 12, "C 2p": 1, "H 1s": 1, "the rest": 9}, "shares_within_0.3_eV_of_the_conduction_band_bottom_percent": {"C 2p": 54, "O 2p": 29, "N 2p": 12, "Mn 3d": 1, "H 1s": 1, "the rest": 4}, "shares_of_the_highest_filled_state_percent": {"Mn 3d": 64, "O 2p": 13, "N 2p": 13, "C 2p": 1, "the rest": 8}, "shares_of_the_lowest_empty_state_percent": {"C 2p": 54, "O 2p": 29, "N 2p": 11, "H 1s": 1, "the rest": 5}, "other_spins_edge_below_the_valence_band_top_eV": 1.68, "other_spins_edge_above_the_conduction_band_bottom_eV": 0.02, "top_and_bottom_have_opposite_spins": false}, "structure": {"cell": {"a": 7.107, "b": 9.348, "c": 10.967, "alpha": 75.06, "beta": 84.69, "gamma": 68.15}, "sites": [["N", "2i", 0.1483, 0.7436, 0.0454], ["N", "2i", 0.3137, 0.486, 0.1025], ["N", "2i", 0.3805, 0.0186, 0.6282], ["H", "2i", 0.0135, 0.6468, 0.3359], ["H", "2i", 0.0636, 0.0955, 0.6286], ["H", "2i", 0.0996, 0.5657, 0.5609], ["H", "2i", 0.0721, 0.5941, 0.7751], ["H", "2i", 0.178, 0.1089, 0.4764], ["H", "2i", 0.2104, 0.7075, 0.4925], ["H", "2i", 0.1913, 0.9205, 0.5761], ["H", "2i", 0.1971, 0.4553, 0.364], ["H", "2i", 0.2778, 0.7629, 0.2536], ["H", "2i", 0.3183, 0.1025, 0.9334], ["H", "2i", 0.3231, 0.24, 0.6678], ["H", "2i", 0.3603, 0.5039, 0.5293], ["H", "2i", 0.4037, 0.9161, 0.9531], ["H", "2i", 0.4066, 0.3774, 0.1595], ["H", "2i", 0.3806, 0.1133, 0.2519], ["H", "2i", 0.4265, 0.2203, 0.5155], ["H", "2i", 0.466, 0.5698, 0.2831], ["H", "2i", 0.4184, 0.8773, 0.3477], ["Mn", "1a", 0, 0, 0], ["C", "2i", 0.0146, 0.7822, 0.8383], ["C", "2i", 0.1324, 0.6773, 0.9508], ["C", "2i", 0.172, 0.5785, 0.3631], ["C", "2i", 0.1922, 0.0374, 0.5735], ["C", "2i", 0.2128, 0.5897, 0.4933], ["C", "2i", 0.2356, 0.5147, 0.9859], ["C", "2i", 0.259, 0.6251, 0.1358], ["C", "2i", 0.2622, 0.3876, 0.9217], ["C", "2i", 0.3057, 0.638, 0.2603], ["C", "2i", 0.4295, 0.1591, 0.615], ["C", "2i", 0.4862, 0.8832, 0.7074], ["O", "2i", -0.0083, 0.7194, 0.7505], ["O", "2i", 0.0633, 0.0729, 0.1696], ["O", "2i", 0.1795, 0.4291, 0.8144], ["O", "2i", 0.2882, 0.0122, 0.9201], ["O", "2i", 0.3622, 0.2472, 0.9782], ["O", "2i", 0.4442, 0.7612, 0.733]], "relaxed_in": "r²SCAN+rVV10", "starting_structure": "a measured one from the Crystallography Open Database"}, "ground_state": {"method": "r²SCAN+rVV10", "program": "our DFT code", "energy_above_hull_meV_per_atom": 125, "magnetic_order": "ferromagnetic", "kind_of_order_is_decided_in_this_method": false}, "notes_on_the_results": {"notes": ["What a shell has below the lowest energy that is counted, as in the 2s bands of N, O and F, is left out, so its count can be short. That limit may run through a band here, so the marks and centres of N 2p, H 1s and C 2p may depend on it.", "The remaining notes are on the crystal's structure and ground state.", "Its volume ends 8% smaller than in the measured structure from which it began. The calculation leaves out thermal and zero-point expansion.", "The magnetic order is undecided, since the lowest states are too close to rank with confidence. The spins lie 7.1 Å or more apart and hardly couple, so they would be paramagnetic at all but the lowest temperatures."]}, "run_times": {"this_property": ["Our DFT code, r²SCAN+rVV10 single point with density of states (77 atoms, 36 k-points, 378-point k-mesh for the density of states, spin-polarised): 8.7 min on 16 vCPUs (AMD EPYC)."]}}